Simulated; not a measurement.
{"reaction": "Zr(NMe2)3(hmds) → Zr(NMe2)3 + hmds", "what": "Loss of hmds from (bis(trimethylsilyl)amido)tris(dimethylamido)zirconium as a radical, in the gas", "ligands": {"NMe2": "dimethylamido", "hmds": "bis(trimethylsilyl)amido"}, "about": "Each species is calculated as one uncharged molecule in vacuum, in its lowest form found, whatever its form in a real solid, liquid or vapour. Molecules are chosen to fill series, and some have never been made.", "series": ["Loss of hmds from M(NMe2)3(hmds) as a radical, in the gas", "Loss of X from Zr(NMe2)3X as a radical, in the gas", "Loss of hmds from Zr(hmds)Z3 as a radical, in the gas"], "method": {"program": "The DFT code, in Gaussian basis sets, with all electrons and scalar relativity (X2C).", "structures": "Shapes, conformers and spins were searched with the learned potential OrbMol-v2. The lowest few of each spin were then relaxed in PBE0-D3(BJ), which also gave the harmonic vibrations. That used x2c-TZVPPall on C and H, and the energies' basis on other atoms.", "energies": "Single points on those structures, each with a search for lower electronic states, in x2c-TZVPPall (quadruple zeta from K on) with added diffuse functions, and with no counterpoise correction. Open shells are unrestricted, and so is a singlet where that lowers it. Each species has the spin that is lowest in ωB97M-V, which is the main method. ωB97M(2) is a double hybrid. Its second-order term can fail badly for a partly filled d shell, above all in the first row.", "thermal_terms": "An ideal gas at 1 bar, of rigid rotors with PBE0-D3(BJ)'s unscaled harmonic vibrations. The entropy of modes under about 100 cm⁻¹ is damped by Grimme's formula. Only one conformer counts, so entropies and free energies of floppy molecules are rough. All the methods share these terms, and the spin–orbit shift.", "charges_and_bond_orders": "Intrinsic charges and spin populations come from the DFT code's own form of intrinsic atomic orbitals, and bond orders are Wiberg–Mayer indices in similar orbitals.", "spin_orbit_coupling": "Its shift is that of self-consistent two-component PBE0, in a triple-zeta basis with spin–orbit core potentials on heavy atoms. A light degenerate radical has its first-order lowering instead, and a free F, Cl or Br atom has its hydride's shift plus that lowering (an atom's from the DFT code's built-in PBE atom)."}, "check_against_measurements": "This reaction counts as unchecked, as the check had too few cases like it. On 30 measured transition metals' bond enthalpies (nearly all to F, Cl or methyl, and none of them to Zr or Hf), ωB97M-V is off by a mean of 18 kJ/mol (4.8%), and passes the marks that were set beforehand.", "check_of_the_search": "Of 139 random reactions that were searched again, with 2.5 times the effort and other random starts, 0 of 263 species and 2 of 32 saddles came out over 4 kJ/mol lower. The largest fall in a barrier was 41 kJ/mol (13%). The reaction enthalpies moved by a mean of 0.1 kJ/mol (0.04%). That leaves out 1 whose repeat hadn't ended.", "products_less_reactants": {"enthalpy_at_298_K_kJ_per_mol": {"ωB97M-V": 467.5, "PBE0-D3(BJ)": 448.1, "r²SCAN-D4": 428.5, "ωB97M(2)": 467.8}, "agreement": "The 4 values agree on its sign. They span 39 kJ/mol, or 8% of ωB97M-V's.", "its_parts_kJ_per_mol": {"ωB97M-V electronic energy": 475.1, "spin–orbit shift": 0.0, "PBE0-D3(BJ) zero-point energy": -9.0, "heating to 298 K": 1.4}, "PBE0-D3(BJ)_entropy_at_298_K_J_per_mol_K": 224, "ωB97M-V_Gibbs_energy_at_1_bar_kJ_per_mol": {"298 K": 401, "500 K": 354, "700 K": 308}, "D3(BJ)_dispersion's_part_of_PBE0's_value_kJ_per_mol": 54.6}, "the_broken_bond_in_PBE0-D3(BJ)": {"ligand": "hmds", "distances_Å": {"Zr–N": 2.09}, "bond_order": 0.85, "relaxed_force_constant_N_per_m": 227, "ligand's_intrinsic_charge_e": -0.41, "ligand's_Bader_charge_e": -0.65, "electronic_energy_to_part_the_unrelaxed_fragments_kJ_per_mol": 500, "their_relaxation_afterwards_kJ_per_mol": {"the rest": -30, "the ligand": -14}}, "ceilings_on_the_rate": {"method": "A rough ceiling, as no path was searched: the equilibrium constant, times the rate at which the two products would rejoin if every collision of hard spheres 5 Å across did so, and at most kT/h. A barrier to rejoining, a change of spin or the need to line up makes the real rate lower, perhaps by powers of ten. It's the forward rate alone, in the high-pressure limit, so a small molecule at a reactor's pressure can be far slower, and a surface far faster. The rates aren't checked against measurements, and an error of 10 kJ/mol changes one 8-fold at 300 °C. The methods share their entropies, whose error can be tenfold too, and isn't in the spread.", "200 °C": {"log10_of_the_rate_per_s": {"ωB97M-V": -30.2, "PBE0-D3(BJ)": -28.0, "r²SCAN-D4": -25.9, "ωB97M(2)": -30.2}, "spread_across_methods_in_powers_of_ten": 4.3, "in_ωB97M-V": {"set_by": "the products' parting", "ΔH_kJ_per_mol": 466, "log10_of_the_prefactor_of_exp(−ΔH/RT)_per_s": 21.2}}, "300 °C": {"log10_of_the_rate_per_s": {"ωB97M-V": -21.2, "PBE0-D3(BJ)": -19.4, "r²SCAN-D4": -17.6, "ωB97M(2)": -21.2}, "spread_across_methods_in_powers_of_ten": 3.6, "in_ωB97M-V": {"set_by": "the products' parting", "ΔH_kJ_per_mol": 464, "log10_of_the_prefactor_of_exp(−ΔH/RT)_per_s": 21.1}}, "400 °C": {"log10_of_the_rate_per_s": {"ωB97M-V": -14.9, "PBE0-D3(BJ)": -13.4, "r²SCAN-D4": -11.8, "ωB97M(2)": -14.9}, "spread_across_methods_in_powers_of_ten": 3.1, "in_ωB97M-V": {"set_by": "the products' parting", "ΔH_kJ_per_mol": 463, "log10_of_the_prefactor_of_exp(−ΔH/RT)_per_s": 21.0}}}, "species": [{"species": "Zr(NMe2)3(hmds)", "name": "(bis(trimethylsilyl)amido)tris(dimethylamido)zirconium", "formula": "C12H36N4Si2Zr", "spin": "singlet", "starts_relaxed": {"by the learned potential": 48, "by DFT, until clearly higher": 2}, "in_PBE0-D3(BJ)": {"bonds_to_the_centre": [{"ligand": "NMe2", "count": 2, "distances_Å": {"Zr–N": 2.039}, "bond_order": 0.97, "relaxed_force_constant_N_per_m": 276, "ligand's_intrinsic_charge_e": -0.32}, {"ligand": "NMe2", "count": 1, "distances_Å": {"Zr–N": 2.054}, "bond_order": 0.95, "relaxed_force_constant_N_per_m": 281, "ligand's_intrinsic_charge_e": -0.33}, {"ligand": "hmds", "count": 1, "distances_Å": {"Zr–N": 2.09}, "bond_order": 0.85, "relaxed_force_constant_N_per_m": 227, "ligand's_intrinsic_charge_e": -0.41}], "angles_degrees": {"N–Zr–N": [105, 110, 111, 112, 114]}, "centre's_charge_e": {"intrinsic": 1.4, "Bader": 2.4}, "dipole_moment_D": 1.34, "highest_filled_level_eV": -5.79, "orbital_gap_eV": 5.44, "zero_point_energy_kJ_per_mol": 1240.8, "entropy_at_298_K_J_per_mol_K": 831, "strongest_harmonic_infrared_bands_[cm⁻¹,km/mol]": [[881, 476], [963, 369], [984, 418], [2959, 354], [2966, 324]], "atoms_Å": "Zr 0.000 0.000 0.000; C -0.495 -2.718 -1.046; N -1.041 -1.748 -0.130; C -2.209 -2.221 0.560; H -0.223 -3.655 -0.538; H -1.198 -2.971 -1.853; H 0.419 -2.338 -1.519; H -2.571 -1.467 1.263; H -1.999 -3.136 1.134; H -3.031 -2.456 -0.133; C 2.215 -1.778 1.225; N 1.901 -0.539 0.560; C 3.094 0.167 0.172; H 2.813 -2.443 0.584; H 2.798 -1.614 2.144; H 1.306 -2.314 1.505; H 3.729 -0.439 -0.492; H 3.708 0.441 1.043; H 2.852 1.088 -0.364; C 0.691 2.323 -1.786; N 0.242 0.955 -1.795; C -0.063 0.485 -3.118; H 1.620 2.456 -2.362; H -0.059 3.005 -2.216; H 0.888 2.667 -0.765; H -0.856 1.084 -3.592; H 0.814 0.527 -3.781; H -0.411 -0.551 -3.094; C -1.019 2.739 4.073; Si 0.024 1.757 2.855; C 0.606 0.243 3.790; C 1.500 2.821 2.398; N -0.831 1.296 1.413; Si -2.341 2.010 0.943; C -3.710 1.669 2.180; C -2.924 1.276 -0.691; C -2.185 3.860 0.668; H -0.366 3.076 4.882; H -1.488 3.624 3.640; H -1.801 2.123 4.520; H 1.335 -0.330 3.218; H 1.072 0.535 4.734; H -0.237 -0.413 4.023; H 2.058 3.128 3.286; H 2.189 2.283 1.743; H 1.175 3.725 1.877; H -4.670 1.989 1.768; H -3.562 2.192 3.124; H -3.779 0.600 2.395; H -2.303 1.581 -1.535; H -2.983 0.185 -0.690; H -3.937 1.648 -0.873; H -1.454 4.063 -0.119; H -3.141 4.288 0.356; H -1.861 4.389 1.565"}}, {"species": "Zr(NMe2)3", "name": "tris(dimethylamido)zirconium", "formula": "C6H18N3Zr", "spin": "doublet", "⟨S²⟩_in_ωB97M-V": 0.752, "starts_relaxed": {"by the learned potential": 32, "by DFT, until clearly higher": 1}, "in_PBE0-D3(BJ)": {"bonds_to_the_centre": [{"ligand": "NMe2", "count": 3, "distances_Å": {"Zr–N": 2.038}, "bond_order": 1.01, "relaxed_force_constant_N_per_m": 280, "ligand's_intrinsic_charge_e": -0.32}], "angles_degrees": {"N–Zr–N": [120]}, "centre's_charge_e": {"intrinsic": 0.97, "Bader": 1.82}, "centre's_intrinsic_spin_population": 1.06, "dipole_moment_D": 0.15, "highest_filled_level_eV": -3.89, "orbital_gap_eV": 3.01, "zero_point_energy_kJ_per_mol": 639.4, "entropy_at_298_K_J_per_mol_K": 526, "strongest_harmonic_infrared_bands_[cm⁻¹,km/mol]": [[549, 135], [982, 383], [1288, 153], [2968, 727], [3006, 228]], "atoms_Å": "Zr 0.000 0.000 0.000; C 1.768 2.464 -0.883; N 0.737 1.900 -0.054; C 0.171 2.877 0.843; H 2.158 1.722 -1.584; H 1.389 3.305 -1.481; H 2.613 2.841 -0.289; H 0.935 3.313 1.503; H -0.584 2.424 1.495; H -0.311 3.705 0.303; C -2.217 -1.719 1.071; N -1.838 -0.353 0.808; C -2.877 0.574 1.168; H -1.401 -2.409 0.830; H -3.095 -2.025 0.484; H -2.457 -1.877 2.132; H -3.108 0.536 2.243; H -2.591 1.600 0.924; H -3.810 0.362 0.627; C 2.380 -1.300 -1.291; N 0.989 -1.499 -0.965; C 0.509 -2.780 -1.409; H 2.557 -1.315 -2.376; H 3.017 -2.074 -0.840; H 2.740 -0.338 -0.911; H -0.555 -2.899 -1.192; H 0.632 -2.901 -2.495; H 1.046 -3.610 -0.926"}}, {"species": "hmds", "name": "bis(trimethylsilyl)aminyl radical", "formula": "C6H18NSi2", "smiles": "C[Si](C)(C)[N][Si](C)(C)C", "spin": "doublet", "⟨S²⟩_in_ωB97M-V": 0.754}], "run_times": ["search over shapes, conformers and spins, with the learned potential OrbMol-v2, 3 runs (27 to 55 atoms): 36 to 1,453 s each on 4 vCPUs (AMD EPYC, Intel Xeon).", "PBE0-D3(BJ) relaxations and vibrations, in the DFT code (55 atoms): 1,095 s on 32 vCPUs (AMD EPYC).", "single points in four functionals, with PBE0's charges and bond orders, in the DFT code (55 atoms): 455 s on 32 vCPUs (AMD EPYC).", "PBE0-D3(BJ) relaxations and vibrations, in the DFT code (28 atoms): 262 s on 16 vCPUs (AMD EPYC).", "single points in four functionals, with PBE0's charges and bond orders, in the DFT code (28 atoms): 202 s on 16 vCPUs (AMD EPYC).", "PBE0-D3(BJ) relaxations and vibrations, in the DFT code (27 atoms): 251 s on 8 vCPUs (AMD EPYC).", "single points in four functionals, with PBE0's charges and bond orders, in the DFT code (27 atoms): 218 s on 8 vCPUs (AMD EPYC).", "PBE0 single points without and with spin–orbit coupling, in the DFT code (55 atoms): 96 s on 16 vCPUs (AMD EPYC).", "PBE0 single points without and with spin–orbit coupling, in the DFT code, 2 runs (27 to 28 atoms): 133 to 136 s each on 8 vCPUs (AMD EPYC).", "PBE0-D3(BJ) single points of the two unrelaxed fragments, in the DFT code (28 atoms): 79 s on 16 vCPUs (Intel Xeon)."]}